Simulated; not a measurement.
{"formula": "Ba2RhCuZn6", "space_group": "Fm-3m", "property": "electric field gradients and quadrupole couplings", "method": {"name": "r²SCAN", "program": "dft", "known_error": "In our tests on 74 crystals, 83 quadrupole couplings of various elements lay typically 10% from the measured ones, and within 25% four times in five, though small ones can be far off."}, "notes": ["The gradients are for atoms at rest. Vzz is the tensor's principal value of largest size. A coupling is the size of eQVzz/h, for the isotope's tabulated quadrupole moment Q (Stone, IAEA, INDC(NDS)-0833, 2021)."], "structure": {"cell": {"a": 9.623}, "sites": [["Ba", "8c", 0.25, 0.25, 0.25], ["Rh", "4a", 0, 0, 0], ["Cu", "4b", 0.5, 0.5, 0.5], ["Zn", "24e", 0.253, 0, 0]], "relaxed_in": "r²SCAN", "starting_structure": "a calculated one from the Alexandria database"}, "values": {"sites": {"Ba": {"Vzz_1e21_V_per_m2": 0.0}, "Rh": {"Vzz_1e21_V_per_m2": 0.0}, "Cu": {"Vzz_1e21_V_per_m2": 0.0}, "Zn": {"Vzz_1e21_V_per_m2": -12.1, "asymmetry": 0.0, "Vzz_axis": "along ⟨100⟩ (along its bonds to Cu and Rh)", "isotope": "67Zn", "quadrupole_coupling_size_MHz": 35.6, "highest_NQR_line_MHz": 10.7}}}, "ground_state": {"method": "r²SCAN", "program": "dft", "energy_above_hull_meV_per_atom": 56, "magnetic_order": "none"}, "notes_on_the_results": {"notes": ["Among the atoms of Zn, Vzz lies along 3 different directions."]}, "run_times": {"this_property": ["r²SCAN single point with electric field gradients, 2 runs (10 atoms): 25 s (1,024 k-points) and 33 s (12×12×12 k-mesh) on 4 vCPUs (AMD EPYC)."]}}